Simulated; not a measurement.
{"step": "AlH2(N(CH3)2)* → AlH2* + N(CH3)2*", "face": "Al₃Ti(110)", "about": "Part of a network of reactions for the thermal atomic layer deposition of Al3Ti on itself. The slab was cut from the crystal at rev-vdW-DF2's lattice (a = 3.833, c = 8.610 Å), and is 8.1 Å thick, with its lowest 57% of atoms held and Al outermost. In rev-vdW-DF2 it had the lowest surface energy of 23 endings of 9 low-index faces that aren't polar, each in its smallest cell, at chemical potentials midway between those of the film's equilibria with its two neighbouring solids. In rev-vdW-DF2's tests of this slab with Cl, CO and an adatom, a finer k-mesh than the energies' moved an energy of adsorption by up to 0.03 eV (1.9%), a wider cell (where the site was the same) by 0.007 eV (0.5%), and more held layers by 0.07 eV (4.5%), where the percentages are of those energies' mean size.", "method": "Plane-wave PAW DFT in our DFT code. rev-vdW-DF2 made the structures and vibrations, from starts that learned potentials proposed, and r²SCAN+rVV10, optB88-vdW and RPBE are single points on those structures. optB88-vdW is close kin to rev-vdW-DF2, so their agreement shows little, and RPBE has no dispersion, so it binds large fragments too weakly. A star marks what is adsorbed. Each fragment is alone in its cell on a clean face, where a film that grows is crowded and rough. Energies are electronic, with no zero-point energy unless they say so. The slab is Al66Ti18, with its lowest 48 atoms held, in a cell of 1.40 nm² by 25 Å, with a dipole correction. Its k-mesh is 2×2 shifted for structures and 3×3 shifted for energies, which are extrapolated from a Gaussian smearing of 0.2 eV. Each energy had a search for lower electronic states. rev-vdW-DF2's also tested for a magnet, and the other methods have spin only where it found one. Wavenumbers are with the slab held still, so by the reduced mass the stretch of a bond to one of its atoms is too low, by up to about half where that atom is much the lighter. Reactants and products are each at their lowest found, and apart, from runs that aren't among those timed here. Free molecules and solids were relaxed in rev-vdW-DF2 too, in cells and meshes of their own, and each method has one cutoff for them and the slab. Atoms count as bonded within 1.22 times the sum of their covalent radii plus 0.1 Å, and hollows of different stacking aren't told apart.", "search": "The learned potential PET-MAD began 18 scans and 40 guesses with the bonds half made, and refined the lowest, which it also tried at 24 other places. Another learned potential climbed from 32 copies of the lowest tops. DFT tried 3 of the lowest paths, and a lower one may exist. Moves between sites and conformers are taken to be faster than the step. One calculator jumped between all these structures, which is the likely cause of any warning on its trajectory's energy.", "known_errors": ["Against 15 barriers of small molecules on Ru, Rh, Ir and NiAl, derived from measurements (three are those of functionals that match molecular beams, one of them RPBE), the mean absolute error was 0.41 eV (46% of the mean size) in rev-vdW-DF2, 0.50 (55%) in r²SCAN+rVV10, 0.35 (39%) in optB88-vdW and 0.16 (18%) in RPBE. On average rev-vdW-DF2 put the 7 from the gas 0.56 eV (77%) too low, the 5 splittings on the surface 0.29 eV (31%) too low and the 3 recombinations 0.28 eV (22%) too high. In rev-vdW-DF2, 29 differences between them of over 0.2 eV (0.87 on average) were 58% off, and 86% had the right sign. So rev-vdW-DF2 missed our pass mark (0.2 eV and 25%, with differences under 50% off and 85% right in sign). RPBE met it. Trends between faces are barely tested. No measured case had a halogen, a precursor or a large ligand, or was on Mo or a silicide.", "In all 26 whole reactions that were checked against tabulated enthalpies (of metal halides, carbonyls and RuO₄), all four methods put the way from the gaseous precursor to the film too far uphill, by a mean 1.6 to 1.9 eV a molecule (47% to 57% of the mean size). Their spread doesn't show this error, and how it's shared among the steps is unknown.", "A random 162 steps were searched again on PET-MAD alone, about three times as hard and from another seed. In rev-vdW-DF2 its top was over 0.1 eV lower (about 14% of a typical barrier) in 24, and that much higher in 11. Only 10 of the lower ones were converged saddles that lead to the products, and those were at most 0.5 eV lower.", "As a test of the program alone, VASP made r²SCAN+rVV10 single points on the same structures for 1099 steps of smaller fragments without spin. Its barriers differed from our DFT code's by a mean 0.004 eV (0.6% of their mean size), and by at most 0.03."], "outcome": "The top is a saddle that was converged on DFT's forces, with a negative curvature along its mode. DFT relaxations from its two sides gave the structures before and after it. Those could stop at 0.05 eV/Å, so either may be a shelf and no true minimum.", "top_above_the_reactants_eV": {"rev-vdW-DF2": 0.87, "r²SCAN+rVV10": 0.94, "optB88-vdW": 0.89, "RPBE": 0.84, "range": "0.10 eV, 11% of their mean size (0.07 eV without RPBE)"}, "top_above_the_free_molecule_eV": {"rev-vdW-DF2": -1.39, "r²SCAN+rVV10": -1.57, "optB88-vdW": -1.34, "RPBE": -0.57, "range": "1.00 eV, 82% of their mean size (0.23 eV without RPBE)", "signs": "agree"}, "reaction_energy_eV": {"rev-vdW-DF2": 0.29, "r²SCAN+rVV10": 0.31, "optB88-vdW": 0.31, "RPBE": 0.27, "range": "0.04 eV, 14% of their mean size (0.02 eV without RPBE)", "signs": "agree"}, "rates": {"about": "By transition-state theory, at kT/h over the highest in free energy of the top and the two sides, with no tunnelling, diffusion or count of equivalent paths. Where two fragments meet, a constant is per site, and is to be multiplied by both coverages. The adsorbate's atoms vibrate harmonically on a rigid slab, with imaginary modes and those under 50 cm⁻¹ raised to that, which understates the entropy of what is loosely bound.", "°C": [200, 300, 400], "forward": {"rev-vdW-DF2_zero_point_change_to_the_top_eV": -0.05, "rev-vdW-DF2_prefactor_over_the_top_at_300_°C_per_s": "1.5e+13", "log10_rate_constant_per_s": {"rev-vdW-DF2": [4.3, 5.9, 7.0], "r²SCAN+rVV10": [3.6, 5.3, 6.5], "optB88-vdW": [4.2, 5.8, 6.9], "RPBE": [4.7, 6.2, 7.3], "range": [1.1, 0.9, 0.8], "range_without_RPBE": [0.7, 0.6, 0.5]}}, "backward": {"rev-vdW-DF2_zero_point_change_to_the_top_eV": -0.02, "rev-vdW-DF2_prefactor_over_the_top_at_300_°C_per_s": "8.9e+12", "log10_rate_constant_per_s": {"rev-vdW-DF2": [7.0, 8.0, 8.8], "r²SCAN+rVV10": [6.4, 7.6, 8.4], "optB88-vdW": [7.0, 8.1, 8.8], "RPBE": [7.1, 8.2, 8.9], "range": [0.7, 0.6, 0.5], "range_without_RPBE": [0.6, 0.5, 0.4]}}, "from_the_gas": {"about": "Of an ideal gas that is trapped at every collision, and then either leaves or takes this step, on 15 sites a nm².", "collisions_per_site_and_s_at_10_Pa": [9400.0, 8600.0, 7900.0], "log10_chance_per_collision": {"rev-vdW-DF2": [0.0, 0.0, 0.0], "r²SCAN+rVV10": [0.0, 0.0, 0.0], "optB88-vdW": [0.0, 0.0, 0.0], "RPBE": [0.0, -0.3, -0.6], "range": [0.0, 0.3, 0.6], "range_without_RPBE": [0.0, 0.0, 0.0]}}}, "in_rev-vdW-DF2": {"apart": {"AlH2(N(CH3)2)*": "Al to 4 Al and 1 Ti; N to 1 Al; H to 1 Al", "AlH2*": "Al to 3 Al and 1 Ti; H to 1 Al", "N(CH3)2*": "N to 2 Al"}, "along_the_path": {"before": {"eV_against_the_top_on_the_structures_mesh": -0.83, "parting_Al1–N6_Å": 1.99, "bonded": "Al to 3 Al and 1 Ti; N to 1 Al; H to 1 Al"}, "top": {"eV_against_the_top_on_the_structures_mesh": 0.0, "parting_Al1–N6_Å": 2.94, "bonded": "Al to 3 Al and 1 Ti; N to 1 Al; H to 1 Al"}, "after": {"eV_against_the_top_on_the_structures_mesh": -0.56, "parting_Al1–N6_Å": 3.78, "bonded": "Al to 3 Al and 1 Ti; N to 2 Al; H to 1 Al"}}, "at_the_top": {"bonds_to_the_slab_Å": {"Al1–Al(s)": [2.63, 2.8, 2.97], "Al1–Ti(s)": [2.66], "N6–Al(s)": [1.89], "H12–Al(s)": [1.72]}, "own_bonds_Å": {"C2–N6": 1.46, "N6–C7": 1.46, "Al1–H11": 1.6, "Al1–H12": 1.84}, "bader_charge_e": -1.36, "bader_charges_e": {"Al1": 0.95, "C2": 0.32, "N6": -1.38, "C7": 0.32}, "work_function_eV": {"clean": 4.3, "with_it": 4.24}, "d_band_centre_of_the_bonded_atoms_when_clean_eV": 1.23, "largest_move_of_a_slab_atom_Å": 0.16, "wavenumbers_cm-1": "162i 72 101 119 159 193 218 231 254 269 273 399 465 483 512 920 1020 1034 1067 1110 1127 1218 1372 1387 1407 1411 1423 1437 1455 1819 2865 2872 2910 2917 2971 2980", "structure_Å": "Al1 0.00 0.00 1.35; C2 2.92 -0.63 2.62; H3 2.98 0.27 1.98; H4 3.94 -0.88 2.96; H5 2.33 -0.36 3.52; N6 2.31 -1.74 1.90; C7 2.20 -2.92 2.76; H8 1.53 -2.71 3.62; H9 1.78 -3.77 2.19; H10 3.18 -3.22 3.16; H11 0.09 0.51 2.86; H12 -0.99 -1.50 1.74; Ti(s) 0.30 0.24 -1.28; Al(s) -1.14 -2.01 0.10; Al(s) 1.70 -1.85 0.11; Al(s) -1.08 2.40 -0.03"}}, "notes": ["No barrier was sought between the gas and its adsorbed state."], "run_times": ["a search for a fragment's poses with the learned potential PET-MAD (96 atoms): 666 s on 16 vCPUs (Intel Xeon).", "a search for a step's saddles with the learned potential PET-MAD (96 atoms): 1,409 s on 16 vCPUs (Intel Xeon).", "rev-vdW-DF2 search for a saddle and its ends in our DFT code, with the learned potential PET-MAD choosing the steps (96 atoms): 506 s on 16 vCPUs (AMD EPYC).", "rev-vdW-DF2 relaxation of a slab in our DFT code (84 atoms): 22 s on 16 vCPUs (AMD EPYC).", "rev-vdW-DF2 single point on a slab in our DFT code, with a search for lower electronic states, 3 runs (84 to 96 atoms): 16 to 240 s each on 16 vCPUs (AMD EPYC).", "r²SCAN+rVV10 single point on a slab in our DFT code, with a search for lower electronic states, 2 runs (84 to 96 atoms): 87 to 641 s each on 16 vCPUs (AMD EPYC, Intel Xeon).", "optB88-vdW single point on a slab in our DFT code, with a search for lower electronic states, 2 runs (84 to 96 atoms): 23 to 133 s each on 16 vCPUs (AMD EPYC, Intel Xeon).", "RPBE single point on a slab in our DFT code, with a search for lower electronic states, 2 runs (84 to 96 atoms): 21 to 116 s each on 16 vCPUs (AMD EPYC, Intel Xeon).", "searches for saddles and their ends with a learned potential, and not DFT (96 atoms): 18 s on one shared H100.", "rev-vdW-DF2 force constants of an adsorbate by finite differences in our DFT code, 2 runs (96 atoms): 558 to 1,070 s each on 16 vCPUs (AMD EPYC, Intel Xeon)."]}